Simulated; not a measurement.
{"property": "adsorption energy", "adsorbate": "GeCl4", "adsorbate_name": "germanium tetrachloride", "adsorbate_formula": "Cl4Ge", "surface": "TiN(111), with a full layer of NH in the places of the next N", "series": ["Adsorption of the compounds MCl4 on TiN(111), with a full layer of NH in the places of the next N, changing the central atom M"], "definition": "The energy of the slab with one adsorbate, less those of the relaxed clean slab and the free adsorbate, so that a negative one means binding. It has no zero-point, thermal or spin–orbit term.", "method": "Plane-wave PAW DFT, with a dipole correction and Gaussian smearing of 0.2 eV, extrapolated to none. r²SCAN+rVV10 relaxed the slabs at a cutoff of 570 eV with a shifted 2×2 mesh, and their energies are single points with a shifted 3×3 mesh. rev-vdW-DF2 and vdW-DF2 each relaxed the lowest structure and its references again, with no search of its own (so a looser form may be lower in it) and with the slab scaled to its own lattice, at 510 eV (570 for vdW-DF2). The free adsorbate is in a box, at Γ with 0.01 eV of smearing. The DFT code's cutoffs are the middle of a smooth edge, and its single points have its search for lower electronic states. The slab's runs have no spin.", "slab": "The slab was cut from the bulk crystal, with 7 atomic layers, of which 4 are Ti. The lowest 3 are held at the bulk's places. A held layer of O covers its back. Its cell has 48 Ti, 48 N, 12 H and 12 O, and one adsorbate on one side, which is 1.08 per nm².", "search": "The learned potential PET-MAD with D3 and another learned potential proposed poses from 208 starts and 48 further moves. DFT took a few steps in 13 trials, and went on to relax 6. The search was for the whole molecule, and didn't look for its reactions, whose products may lie much lower. Starts were put in contact, so a barrier may lie between the gas and a structure here.", "known_errors": "This sort of face wasn't checked against measurements. On others r²SCAN+rVV10 mostly bound small adsorbates too strongly, with mean errors of 23% for atoms, radicals and CO on bare metals, 31% for other molecules there and 41% on bare conducting compounds. Against the RPA on its own structures, on Cu, Ru, Mo and TiN, r²SCAN+rVV10 bound molecules more strongly by 0.42 eV on average (44%, in 38 cases), and atoms and radicals by 0.45 eV (12%, in 17). rev-vdW-DF2 did so by 21% and 13%. In 70 random cases, two searches that were at least as thorough as this one differed by over 0.05 eV in five (by up to 1.2 eV, or about 50%), and in a sixth only one of them found a minimum with the molecule whole. So a lower structure is missed in a few per cent or more. In 25 cases, 1.3 to 2 times the area moved the energy by 0.02 eV on average (1%), and 0.19 at most. On ten metallic faces two more held layers moved CO's and O's energies by 0.06 eV on average (2%), and by 0.13 at most.", "notes": ["The full, ordered layer is an idealised ending."], "adsorption_energy_eV": {"r²SCAN+rVV10": -0.65, "rev-vdW-DF2": -0.77, "vdW-DF2": -1.17}, "agreement": "The 3 functionals agree on the sign. They span 0.52 eV, or 80% of r²SCAN+rVV10's value.", "lower_product_from_another_start": {"about": "So in r²SCAN+rVV10 the whole adsorbate is at best metastable. The barrier to this wasn't calculated and may be high, and other products may lie lower.", "binding": "It is split into Cl3Ge (with no bond to the surface) and Cl (bonded to the surface's Ti). Within the adsorbate 1 Ge–Cl bond opened. Within the slab 3 Ti–N bonds opened.", "energy_from_the_same_zero_eV": {"r²SCAN+rVV10": -1.69, "rev-vdW-DF2": -1.62, "vdW-DF2": -2.9}}, "log10_of_the_desorption_rate_per_s": {"about": "Only an estimate, which takes the binding energy for the barrier. Its prefactor of 1e16 per second is assumed, and could be off by two or three powers of ten. Each 0.1 eV of error in the energy is about another, and r²SCAN+rVV10 mostly binds too strongly, so the true rate is probably higher, and may lie outside the range. A reaction may come first.", "150 °C": {"r²SCAN+rVV10": 8, "range_over_the_functionals": [2, 8]}, "300 °C": {"r²SCAN+rVV10": 10, "range_over_the_functionals": [6, 10]}}, "in_r²SCAN+rVV10": {"geometry": {"about": "A bond here is a distance within 0.4 Å of the sum of two covalent radii, or 0.3 Å with H.", "binding": "No atom of it is within bonding distance of the surface, and it has no ordinary hydrogen bond.", "pair_that_comes_nearest_to_a_bond_ang": {"adsorbate Cl to surface H": 2.62}, "height_of_its_lowest_Cl_over_the_outermost_N_ang": 3.2, "its_most_changed_bonds_free_and_adsorbed_ang": {"Ge–Cl": [[2.114, 2.222], [2.115, 2.222], [2.115, 2.222], [2.115, 2.169]]}, "largest_move_in_the_slab_but_for_H_ang": {"Ti": 0.01}, "shortest_distance_to_its_periodic_images_ang": 6.99}, "parts_of_the_energy_eV": {"straining_the_slab": 0.03, "straining_the_adsorbate": 0.31, "joining_the_two_in_those_shapes": -0.99}, "rVV10's_term_within_the_whole_eV": -0.33, "bader_charges_e": {"net_on_the_adsorbate's_atoms": -0.45}, "dipole_of_the_free_adsorbate_debye": 0.0, "work_function_clean_and_covered_eV": [2.49, 4.39], "vibrations": {"about": "Harmonic and unscaled. The slab is fixed. Modes against the surface are rough, and those under 100 cm⁻¹ aren't listed.", "free_per_cm": [450, 448, 448, 387, 168, 168, 168, 123, 123], "adsorbed_per_cm": [394, 344, 344, 223, 110, 107, 107, 101, 100], "change_of_zero_point_energy_on_adsorption_eV": -0.03}, "other_relaxed_structures": [{"binding": "No atom of it is within bonding distance of the surface. It accepts 2 hydrogen bonds.", "energy_from_the_same_zero_eV": -0.64}], "structure": {"about": "In Å, from the slab's nearest atom, with z along the outward normal.", "cell_ang": [[10.347, 0.0, 0.0], [-5.174, 8.961, 0.0], [0.0, 0.0, 31.0]], "adsorbate": ["Ge -1.69 2.94 2.97", "Cl -1.69 2.94 5.14", "Cl -3.72 3.39 2.19", "Cl -1.07 0.96 2.19", "Cl -0.29 4.47 2.19"], "nearest_atoms_of_the_slab": ["H 0.00 0.00 0.00", "H -5.09 2.95 0.00", "H 0.01 5.88 0.00", "H 0.03 2.97 0.00", "H -2.58 4.43 0.00", "H -2.53 1.44 0.00", "N -5.14 2.95 -1.02", "N 0.04 -0.04 -1.02", "N 0.04 5.94 -1.02", "N 0.04 2.95 -1.02", "N -2.55 1.46 -1.02", "N -2.55 4.45 -1.02", "H -2.55 -1.51 0.01", "H 2.59 4.43 0.01", "H -5.13 5.91 0.01"]}}, "as_the_other_functionals_relaxed_it": {"rev-vdW-DF2": {"lattice_longer_by_percent": 0.1, "binding": "No atom of it is within bonding distance of the surface. It accepts 3 hydrogen bonds.", "distance_from_its_Cl_to_H_ang": 2.61}, "vdW-DF2": {"lattice_longer_by_percent": 2.5, "binding": "No atom of it is within bonding distance of the surface. It accepts 6 hydrogen bonds.", "distance_from_its_Cl_to_Ti_ang": 4.24}}, "orbital_levels_from_the_vacuum_eV": {"about": "An empty level within 1.2 eV of the vacuum is left out.", "r²SCAN+rVV10": {"free_adsorbate": {"highest_filled": -8.57, "lowest_empty": -3.28}}}, "runs_below": "They are those on the slab with its adsorbate, and any that ran out of memory. The references' had like inputs, and are left out with their warnings. The first steps were stopped after six on purpose, which the DFT code can call a failure.", "run_times": ["relaxations with a learned potential, and not DFT (125 atoms): 24 s on one shared H100.", "search for poses with the learned potential PET-MAD-S 1.6.0 and D3 (125 atoms): 1,387 s on 16 vCPUs (AMD EPYC).", "r²SCAN+rVV10 first steps from several poses in the DFT code, 4 runs (125 atoms): 476 to 1,362 s each on 8 vCPUs (AMD EPYC, Intel Xeon).", "r²SCAN+rVV10 relaxation, 6 runs (125 atoms): 102 to 522 s each on 8 vCPUs (AMD EPYC, Intel Xeon).", "r²SCAN+rVV10 forces at displaced structures, for vibrations, in the DFT code (125 atoms): 3,076 s on 8 vCPUs (Intel Xeon).", "run in the DFT code that needed more memory, 2 runs: 398 to 1,150 s each on 8 vCPUs (AMD EPYC).", "r²SCAN+rVV10 single point (125 atoms): 289 s on 16 vCPUs (AMD EPYC).", "r²SCAN+rVV10 single point, 4 runs (125 atoms): 1,028 to 1,437 s each on 8 vCPUs (Intel Xeon).", "rev-vdW-DF2 relaxation, 2 runs (125 atoms): 181 to 378 s each on 8 vCPUs (AMD EPYC).", "rev-vdW-DF2 single point, 2 runs (125 atoms): 329 to 352 s each on 8 vCPUs (Intel Xeon).", "vdW-DF2 relaxation, 2 runs (125 atoms): 422 to 1,186 s each on 8 vCPUs (AMD EPYC, Intel Xeon).", "vdW-DF2 single point, 2 runs (125 atoms): 62 to 108 s each on 16 vCPUs (AMD EPYC, Intel Xeon)."]}